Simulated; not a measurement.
{"material": "Mg(0001) on Sr-ended SrHfO₃(101) (orthorhombic perovskite structure)", "family": "metal films on oxides and halides", "design": {"metal": "Mg(0001)", "substrate": "SrHfO3(101):Sr"}, "interface": "Mg(0001) on Sr-ended SrHfO₃(101) (orthorhombic perovskite structure)", "metal_structure": "hcp", "model": "A clean film on a clean face, at 0 K. It is strained to a common cell with at least six of its atoms to a layer, and never to a smaller one or a multiple of that, even where the two lattices match, so it usually meets the face at many different sites. The work of adhesion is the work to part them, or twice the metal's surface energy if that is less. The contact angle follows from it by the Young–Dupré equation.", "method": "r²SCAN+rVV10 with PAW at 450 eV, in the DFT code. The learned potential PET-MAD searched for the face's reconstruction and the film's placing, and DFT relaxed the lowest that it found, with the ceramic's lower half held and the film's outer layers rigid. There is no dipole correction. Each material's crystal and surface energy, and an insulator's band edges, were calculated once beforehand, and aren't among this design's timed runs.", "check_against_measurements": {"summary": "The work of adhesion was compared with published wetting, mostly read at second hand (Harding 1970, Ogino 1973, Li 1992, Gladkikh 2015, and others). Nearly all is of liquid drops, whose works were divided by 0.78, the median ratio of the liquids' measured tensions to the calculated surface energies. On 46 pairs, changes were 0.73 J/m² off, against 0.84 for predicting none, but changes of substrate alone were no better than predicting none, and Fe, Co and Ni on silica came out about 1 J/m² too low. So the least change is supported only for a change of metal. A single contact angle, fitted to all pairs, does better, at 0.60. Pairs that reacted in the laboratory were left out, though some are allowed here, such as Ti on MgO. The angle was not scored, and the height and the barrier are unchecked. Three pairs that were found later, on Y₂O₃ and BaTiO₃, were missed by 0.4 to 0.6 J/m², and leave those figures nearly as they are. Only 16 of the listed crystals were compared, so the rest are unchecked, as are films of Sb, Bi and compounds.", "properties": {"work of adhesion": {"bar": "missed, with an error in a change of 0.73 J/m² where at most 0.45 was allowed, and 73% of signs right where 80% were needed", "least_change_taken_as_resolved": "0.8 J/m²"}}, "failed": {"a work of adhesion's change between two substrates": "an error in a change of 0.68 J/m², against a bar of 0.45 and 0.60 for predicting no change"}}, "warnings": ["This face's ending names its highest atoms, or an ionic crystal's highest cation, which needn't make up its whole outer plane."], "caution": "Some of these results are doubtful; see the notes after them.", "work_of_adhesion_J_per_m2": 0.76, "work_to_part_J_per_m2": 0.76, "work_to_part_before_sides_relax_J_per_m2": 1.45, "work_to_part_by_PET_MAD_J_per_m2": 0.66, "given_back_as_sides_relax_J_per_m2": {"film": 0.59, "ceramic": 0.09}, "contact_angle_degrees": 81, "metal_surface_energy_J_per_m2": 0.66, "ceramic_surface_energy_mean_of_both_faces_J_per_m2": 1.5, "first_layer_above_highest_ceramic_atom_angstrom": 2.67, "first_layer_to_nearest_ceramic_atom": {"Mg–O": {"least_angstrom": 2.02, "mean_angstrom": 3.15, "film_atoms": 15, "film_atoms_near_the_least": 7, "near_means_within_angstrom": 0.35}, "Mg–Hf": {"least_angstrom": 4.06, "mean_angstrom": 5.01, "film_atoms": 15, "film_atoms_near_the_least": 7, "near_means_within_angstrom": 0.35}, "Mg–Sr": {"least_angstrom": 3.31, "mean_angstrom": 3.49, "film_atoms": 15, "film_atoms_near_the_least": 14, "near_means_within_angstrom": 0.35}}, "in_the_top_angstrom_of_a_cell_of_the_bare_face": "4 O and 4 Sr", "area_angstrom2": 132.8, "film_principal_strains": [0.0226, -0.014], "angle_as_laid_between_film_shortest_in_plane_bond_and_face_shortest_repeat_degrees": 0.0, "k_mesh": [2, 2, 1], "electron_barrier_with_HSE06_edges_eV": 1.69, "ceramic_HSE06_gap_on_its_mesh_eV": 5.88, "barrier_range_over_the_middle_atoms_eV": 0.34, "barrier_definition": "The bulk's HSE06 conduction edge, lined up on the electrostatic potential at the slab's middle atoms, less the slab's r²SCAN+rVV10 Fermi level. The range is the span of those atoms' line-ups. That span is between single sites of a thin, relaxed slab, and isn't the mean's error. In 173 test designs the innermost atoms alone moved the mean by at most about 0.25 eV.", "bulk_HSE06_and_r2SCAN_edges_seconds_on_16_CPUs": 79, "crystals": ["SrHfO₃ is indexed in Pnma, with a = 5.781 Å, b = 8.139 Å, c = 5.754 Å, as DFT relaxed it. It started from the Materials Project's entry mp-3378, which PET-MAD relaxed first."], "structure_relaxed_by_PET_MAD": {"cell_angstrom": [[-8.156, 8.139, 0.0], [-8.156, -8.139, 0.0], [0.0, 0.0, 32.494]], "elements": ["O", "O", "O", "O", "O", "O", "O", "O", "Hf", "Hf", "Hf", "Hf", "Hf", "Hf", "Hf", "Hf", "O", "O", "O", "O", "O", "O", "O", "O", "Sr", "Sr", "Sr", "Sr", "O", "O", "O", "O", "O", "O", "O", "O", "Sr", "Sr", "Sr", "Sr", "O", "O", "O", "O", "O", "O", "O", "O", "Hf", "Hf", "Hf", "Hf", "Hf", "Hf", "Hf", "Hf", "O", "O", "O", "O", "O", "O", "O", "O", "Sr", "Sr", "Sr", "Sr", "O", "O", "O", "O", "O", "O", "O", "O", "Sr", "Sr", "Sr", "Sr", "O", "O", "O", "O", "O", "O", "O", "O", "Hf", "Hf", "Hf", "Hf", "Hf", "Hf", "Hf", "Hf", "O", "O", "O", "O", "O", "O", "O", "O", "Sr", "Sr", "Sr", "Sr", "O", "O", "O", "O", "O", "O", "O", "O", "Sr", "Sr", "Sr", "Sr", "Mg", "Mg", "Mg", "Mg", "Mg", "Mg", "Mg", "Mg", "Mg", "Mg", "Mg", "Mg", "Mg", "Mg", "Mg", "Mg", "Mg", "Mg", "Mg", "Mg", "Mg", "Mg", "Mg", "Mg", "Mg", "Mg", "Mg", "Mg", "Mg", "Mg", "Mg", "Mg", "Mg", "Mg", "Mg", "Mg", "Mg", "Mg", "Mg", "Mg", "Mg", "Mg", "Mg", "Mg", "Mg", "Mg", "Mg", "Mg", "Mg", "Mg", "Mg", "Mg", "Mg", "Mg", "Mg", "Mg", "Mg", "Mg", "Mg", "Mg"], "positions_angstrom": [[-6.122, 2.038, 5.5], [-6.122, -6.101, 5.5], [-12.189, -4.011, 5.71], [-4.033, -4.011, 5.71], [-12.189, -0.052, 5.711], [-4.033, -0.052, 5.711], [-10.022, -2.032, 5.634], [-10.022, 6.107, 5.634], [-6.05, 0.064, 5.914], [-14.206, 0.064, 5.914], [-2.015, -0.028, 5.94], [-10.172, -0.028, 5.94], [-10.172, -4.036, 5.939], [-10.172, 4.103, 5.939], [-6.05, 4.012, 5.914], [-6.05, -4.127, 5.914], [-10.167, -6.102, 6.118], [-10.167, 2.037, 6.118], [-8.111, 0.047, 6.132], [-8.111, -8.092, 6.132], [-8.111, 4.029, 6.132], [-8.111, -4.111, 6.132], [-6.13, 6.108, 6.062], [-6.13, -2.032, 6.062], [-12.262, -2.033, 7.646], [-4.105, -2.033, 7.646], [-8.143, -2.033, 7.68], [-8.143, 6.106, 7.68], [-5.843, 3.756, 7.849], [-5.843, -4.383, 7.849], [-5.844, 0.319, 7.849], [-14.0, 0.319, 7.849], [-10.41, -0.288, 7.866], [-2.254, -0.288, 7.866], [-10.411, -3.78, 7.866], [-10.411, 4.36, 7.866], [-8.049, 2.038, 7.774], [-8.049, -6.101, 7.774], [-3.907, 2.037, 7.86], [-12.064, 2.037, 7.86], [-9.921, -6.104, 9.518], [-9.921, 2.035, 9.518], [-8.105, 4.385, 9.659], [-8.105, -3.754, 9.659], [-8.106, 7.824, 9.66], [-8.106, -0.316, 9.66], [-13.878, -2.034, 9.631], [-5.722, -2.034, 9.631], [-1.977, 0.008, 9.923], [-10.134, 0.008, 9.923], [-6.075, 0.005, 9.916], [-14.231, 0.005, 9.916], [-6.074, 4.066, 9.916], [-6.074, -4.074, 9.916], [-10.134, -4.076, 9.923], [-10.134, 4.063, 9.923], [-6.416, 2.035, 10.115], [-6.416, -6.104, 10.115], [-4.029, 0.302, 10.154], [-12.185, 0.302, 10.154], [-4.029, 3.768, 10.154], [-12.185, 3.768, 10.154], [-10.372, -2.035, 10.237], [-2.215, -2.035, 10.237], [-8.177, -2.029, 11.764], [-8.179, 6.1, 11.786], [-12.306, -2.037, 11.813], [-4.137, -2.022, 11.833], [-9.892, -4.38, 11.974], [-9.9, 3.774, 11.968], [-1.775, 0.297, 11.979], [-9.871, 0.324, 11.948], [-14.459, -0.318, 11.925], [-6.254, -0.297, 11.979], [-6.306, 4.335, 11.964], [-6.3, -3.76, 11.978], [-3.901, 2.038, 11.979], [-12.058, 2.035, 11.969], [-8.015, 2.047, 12.029], [-8.03, -6.103, 12.034], [-5.777, 2.028, 13.748], [-13.942, 2.063, 13.677], [-12.169, -3.766, 13.776], [-4.005, -3.74, 13.82], [-12.151, -0.293, 13.744], [-3.988, -0.303, 13.888], [-9.76, -2.029, 13.742], [-9.766, 6.106, 13.822], [-6.048, -0.021, 14.035], [-14.22, -0.0, 13.983], [-6.049, 4.08, 14.012], [-6.06, -4.053, 14.027], [-1.943, 0.005, 14.041], [-10.121, -0.007, 13.984], [-10.136, -4.056, 14.038], [-10.133, 4.065, 14.018], [-2.27, 2.044, 14.262], [-10.422, 2.034, 14.214], [-8.072, 0.282, 14.218], [-8.083, -7.795, 14.162], [-8.086, 3.786, 14.23], [-8.088, -4.344, 14.315], [-6.282, 6.102, 14.322], [-6.248, -2.033, 14.385], [-12.296, -1.928, 15.794], [-4.024, -2.043, 15.836], [-8.249, -2.057, 15.863], [-8.196, 6.062, 15.909], [-5.869, 3.792, 16.084], [-5.83, -4.326, 16.127], [-5.86, 0.262, 16.123], [-14.015, 0.308, 15.945], [-10.276, -0.244, 16.051], [-2.001, -0.313, 16.138], [-10.389, -3.648, 16.064], [-10.289, 4.288, 16.102], [-8.013, 2.032, 15.944], [-7.856, -6.183, 16.045], [-4.059, 2.025, 15.912], [-12.246, 1.967, 15.911], [-18.344, 8.0, 18.023], [-16.46, 10.09, 19.433], [-13.988, 11.994, 18.066], [-18.697, 4.564, 18.036], [-16.13, 6.251, 19.359], [-14.103, 8.24, 18.108], [-11.789, 10.177, 19.372], [-16.716, 2.967, 19.48], [-14.011, 4.085, 18.12], [-10.079, 7.91, 18.136], [-15.27, 0.291, 19.334], [-12.221, 1.719, 19.391], [-10.361, 3.994, 18.062], [-16.169, 13.53, 19.436], [-20.937, 6.568, 19.29], [-18.722, 6.599, 21.559], [-16.055, 8.188, 21.855], [-13.446, 9.842, 21.816], [-18.776, 3.362, 21.848], [-16.04, 4.906, 21.967], [-13.374, 6.62, 21.379], [-10.592, 8.272, 21.58], [-15.999, 1.7, 22.021], [-13.337, 3.396, 21.703], [-10.604, 5.021, 21.429], [-7.856, 6.714, 21.997], [-13.266, 0.115, 21.847], [-18.678, 9.911, 21.868], [-16.073, 11.614, 21.956], [-13.354, 13.055, 21.748], [-17.925, 8.248, 24.431], [-15.206, 9.876, 24.431], [-12.488, 11.503, 24.431], [-17.925, 4.992, 24.431], [-15.206, 6.62, 24.431], [-12.488, 8.248, 24.431], [-9.769, 9.876, 24.431], [-15.206, 3.364, 24.431], [-12.488, 4.992, 24.431], [-9.769, 6.62, 24.431], [-15.206, 0.108, 24.431], [-12.488, 1.736, 24.431], [-9.769, 3.364, 24.431], [-15.206, 13.131, 24.431], [-20.644, 6.62, 24.431], [-18.831, 6.62, 26.994], [-16.113, 8.248, 26.994], [-13.394, 9.876, 26.994], [-18.831, 3.364, 26.994], [-16.113, 4.992, 26.994], [-13.394, 6.62, 26.994], [-10.675, 8.248, 26.994], [-16.113, 1.736, 26.994], [-13.394, 3.364, 26.994], [-10.675, 4.992, 26.994], [-7.956, 6.62, 26.994], [-13.394, 0.108, 26.994], [-18.831, 9.876, 26.994], [-16.113, 11.503, 26.994], [-13.394, 13.131, 26.994]]}, "structure_relaxed_by_DFT": {"cell_angstrom": [[-8.156, 8.139, 0.0], [-8.156, -8.139, 0.0], [0.0, 0.0, 32.494]], "elements": ["O", "O", "O", "O", "O", "O", "O", "O", "Hf", "Hf", "Hf", "Hf", "Hf", "Hf", "Hf", "Hf", "O", "O", "O", "O", "O", "O", "O", "O", "Sr", "Sr", "Sr", "Sr", "O", "O", "O", "O", "O", "O", "O", "O", "Sr", "Sr", "Sr", "Sr", "O", "O", "O", "O", "O", "O", "O", "O", "Hf", "Hf", "Hf", "Hf", "Hf", "Hf", "Hf", "Hf", "O", "O", "O", "O", "O", "O", "O", "O", "Sr", "Sr", "Sr", "Sr", "O", "O", "O", "O", "O", "O", "O", "O", "Sr", "Sr", "Sr", "Sr", "O", "O", "O", "O", "O", "O", "O", "O", "Hf", "Hf", "Hf", "Hf", "Hf", "Hf", "Hf", "Hf", "O", "O", "O", "O", "O", "O", "O", "O", "Sr", "Sr", "Sr", "Sr", "O", "O", "O", "O", "O", "O", "O", "O", "Sr", "Sr", "Sr", "Sr", "Mg", "Mg", "Mg", "Mg", "Mg", "Mg", "Mg", "Mg", "Mg", "Mg", "Mg", "Mg", "Mg", "Mg", "Mg", "Mg", "Mg", "Mg", "Mg", "Mg", "Mg", "Mg", "Mg", "Mg", "Mg", "Mg", "Mg", "Mg", "Mg", "Mg", "Mg", "Mg", "Mg", "Mg", "Mg", "Mg", "Mg", "Mg", "Mg", "Mg", "Mg", "Mg", "Mg", "Mg", "Mg", "Mg", "Mg", "Mg", "Mg", "Mg", "Mg", "Mg", "Mg", "Mg", "Mg", "Mg", "Mg", "Mg", "Mg", "Mg"], "positions_angstrom": [[-6.122, 2.038, 5.5], [-6.122, -6.101, 5.5], [-12.189, -4.011, 5.71], [-4.033, -4.011, 5.71], [-12.189, -0.052, 5.711], [-4.033, -0.052, 5.711], [-10.022, -2.032, 5.634], [-10.022, 6.107, 5.634], [-6.05, 0.064, 5.914], [-14.206, 0.064, 5.914], [-2.015, -0.028, 5.94], [-10.172, -0.028, 5.94], [-10.172, -4.036, 5.939], [-10.172, 4.103, 5.939], [-6.05, 4.012, 5.914], [-6.05, -4.127, 5.914], [-10.167, -6.102, 6.118], [-10.167, 2.037, 6.118], [-8.111, 0.047, 6.132], [-8.111, -8.092, 6.132], [-8.111, 4.029, 6.132], [-8.111, -4.111, 6.132], [-6.13, 6.108, 6.062], [-6.13, -2.032, 6.062], [-12.262, -2.033, 7.646], [-4.105, -2.033, 7.646], [-8.143, -2.033, 7.68], [-8.143, 6.106, 7.68], [-5.843, 3.756, 7.849], [-5.843, -4.383, 7.849], [-5.844, 0.319, 7.849], [-14.0, 0.319, 7.849], [-10.41, -0.288, 7.866], [-2.254, -0.288, 7.866], [-10.411, -3.78, 7.866], [-10.411, 4.36, 7.866], [-8.049, 2.038, 7.774], [-8.049, -6.101, 7.774], [-3.907, 2.037, 7.86], [-12.064, 2.037, 7.86], [-9.921, -6.104, 9.518], [-9.921, 2.035, 9.518], [-8.105, 4.385, 9.659], [-8.105, -3.754, 9.659], [-8.106, 7.824, 9.66], [-8.106, -0.316, 9.66], [-13.878, -2.034, 9.631], [-5.722, -2.034, 9.631], [-1.977, 0.008, 9.923], [-10.134, 0.008, 9.923], [-6.075, 0.005, 9.916], [-14.231, 0.005, 9.916], [-6.074, 4.066, 9.916], [-6.074, -4.074, 9.916], [-10.134, -4.076, 9.923], [-10.134, 4.063, 9.923], [-6.416, 2.035, 10.115], [-6.416, -6.104, 10.115], [-4.029, 0.302, 10.154], [-12.185, 0.302, 10.154], [-4.029, 3.768, 10.154], [-12.185, 3.768, 10.154], [-10.372, -2.035, 10.237], [-2.215, -2.035, 10.237], [-8.176, -2.03, 11.774], [-8.182, 6.097, 11.794], [-12.307, -2.046, 11.819], [-4.143, -2.024, 11.836], [-9.895, -4.372, 11.959], [-9.893, 3.768, 11.948], [-1.764, 0.3, 11.958], [-9.868, 0.318, 11.934], [-14.47, -0.323, 11.908], [-6.274, -0.294, 11.956], [-6.309, 4.34, 11.947], [-6.313, -3.763, 11.954], [-3.898, 2.036, 11.993], [-12.056, 2.036, 11.976], [-8.015, 2.042, 12.043], [-8.034, -6.098, 12.046], [-5.79, 2.029, 13.715], [-13.956, 2.055, 13.644], [-12.179, -3.768, 13.757], [-4.017, -3.744, 13.767], [-12.162, -0.305, 13.711], [-4.0, -0.304, 13.822], [-9.768, -2.03, 13.724], [-9.781, 6.097, 13.786], [-6.052, -0.017, 14.024], [-14.224, -0.002, 13.965], [-6.057, 4.077, 14.007], [-6.062, -4.062, 14.018], [-1.952, -0.0, 14.029], [-10.131, -0.007, 13.979], [-10.14, -4.056, 14.038], [-10.143, 4.058, 14.011], [-2.295, 2.041, 14.223], [-10.464, 2.028, 14.164], [-8.082, 0.295, 14.208], [-8.091, -7.798, 14.152], [-8.095, 3.766, 14.214], [-8.095, -4.362, 14.292], [-6.315, 6.097, 14.282], [-6.284, -2.034, 14.338], [-12.317, -1.927, 15.786], [-4.033, -2.044, 15.795], [-8.27, -2.051, 15.846], [-8.221, 6.06, 15.891], [-5.867, 3.788, 16.065], [-5.812, -4.338, 16.079], [-5.834, 0.279, 16.079], [-14.007, 0.291, 15.917], [-10.314, -0.244, 16.029], [-2.052, -0.358, 16.087], [-10.403, -3.635, 16.042], [-10.334, 4.283, 16.067], [-7.958, 2.028, 15.959], [-7.806, -6.193, 16.049], [-4.045, 2.039, 15.903], [-12.23, 1.947, 15.907], [-18.362, 8.0, 18.04], [-16.395, 10.083, 19.392], [-13.956, 11.978, 18.094], [-18.692, 4.596, 18.054], [-16.061, 6.28, 19.316], [-13.977, 8.23, 18.104], [-11.686, 10.157, 19.331], [-16.666, 2.966, 19.433], [-13.982, 4.14, 18.098], [-10.133, 7.837, 18.12], [-15.318, 0.244, 19.299], [-12.359, 1.695, 19.353], [-10.437, 4.016, 18.065], [-16.223, 13.519, 19.38], [-20.97, 6.602, 19.256], [-18.716, 6.604, 21.502], [-16.05, 8.202, 21.818], [-13.431, 9.857, 21.736], [-18.767, 3.376, 21.792], [-16.044, 4.916, 21.918], [-13.361, 6.62, 21.391], [-10.578, 8.273, 21.578], [-16.006, 1.695, 21.962], [-13.348, 3.406, 21.664], [-10.589, 5.015, 21.465], [-7.844, 6.702, 21.942], [-13.28, 0.105, 21.81], [-18.688, 9.896, 21.776], [-16.068, 11.602, 21.91], [-13.348, 13.061, 21.693], [-17.916, 8.251, 24.341], [-15.197, 9.879, 24.341], [-12.478, 11.507, 24.341], [-17.916, 4.996, 24.341], [-15.197, 6.623, 24.341], [-12.478, 8.251, 24.341], [-9.76, 9.879, 24.341], [-15.197, 3.368, 24.341], [-12.478, 4.996, 24.341], [-9.76, 6.623, 24.341], [-15.197, 0.112, 24.341], [-12.478, 1.74, 24.341], [-9.76, 3.368, 24.341], [-15.197, 13.135, 24.341], [-20.635, 6.623, 24.341], [-18.822, 6.623, 26.904], [-16.104, 8.251, 26.904], [-13.385, 9.879, 26.904], [-18.822, 3.368, 26.904], [-16.104, 4.996, 26.904], [-13.385, 6.623, 26.904], [-10.666, 8.251, 26.904], [-16.104, 1.74, 26.904], [-13.385, 3.368, 26.904], [-10.666, 4.996, 26.904], [-7.947, 6.623, 26.904], [-13.385, 0.112, 26.904], [-18.822, 9.879, 26.904], [-16.104, 11.507, 26.904], [-13.385, 13.135, 26.904]]}, "notes_on_the_results": {"warnings": ["The first layer's atoms have moved sideways against one another by 0.8 Å in rms, so that layer has turned or rearranged under the rest of the film, and the results are for that structure. In PET-MAD this placing takes 0.66 J/m² to part, against a median of 0.60 for all 16.", "In every placing that PET-MAD tried, some atom left its layer, so this interface is not abrupt."]}, "run_times": ["search of a film's placings with PET-MAD (180 atoms): 331 s on 16 vCPUs (AMD EPYC).", "r²SCAN+rVV10 relaxation of a slab, 6 runs (60 to 180 atoms): 35 to 775 s each on 16 vCPUs (AMD EPYC).", "r²SCAN+rVV10 levels of a slab (180 atoms): 116 s on 16 vCPUs (Intel Xeon)."]}